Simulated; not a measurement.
{"series": "Dopants on 3.12% of the Cd sites of CdTe (4.5×10²⁰ cm⁻³)", "what_changes": "the dopant", "about": "These values are gathered from the members' own records, and the series may have further members that aren't given here. A pair of members is compared in the methods that have both. The methods disagree on it if two put it in opposite orders, each by more than any stated margin, and it's otherwise too close to tell if one is within that margin. Signs are counted likewise. A percentage is null where the mean size is within the margin. Agreement between methods doesn't show that they're right.", "quantities": [{"quantity": "free electrons for each dopant, with holes negative", "methods_and_checks": ["Plane-wave PAW calculations in VASP 6.6.1 (our patched build) of ordered supercells with the undoped lattice, on r²SCAN's structures (with rVV10 in a layered host), with no spin–orbit coupling. Our own script unfolds their bands onto the host's."], "members": [{"member": "Li", "HSE06": -1.0, "r²SCAN": -1.0, "TASK": -1.0, "LAK": -1.0}, {"member": "Na", "HSE06": -1.0, "r²SCAN": -1.0, "TASK": -1.0, "LAK": -1.0}, {"member": "Al", "HSE06": 1.0, "r²SCAN": 1.0, "TASK": 1.0, "LAK": 1.0}, {"member": "Cu", "note": "In r²SCAN, TASK and LAK it mixes so much with the band that its mass is rough.", "r²SCAN": -1.0, "TASK": -1.0, "LAK": -1.0}, {"member": "In", "note": "In r²SCAN, TASK and LAK it has a moment. In r²SCAN, TASK and LAK its carriers are neither clearly free nor clearly bound. In r²SCAN, TASK and LAK a band edge isn't well defined."}], "agreement": {"margin": 0.15, "all methods": {"on_each_member's_sign": {"agree": 4, "disagree": 0}, "on_each_pair's_order": {"agree": 3, "disagree": 0, "too_close_to_tell": 3}}, "TASK against r²SCAN": {"on_each_member's_sign": {"agree": 4, "disagree": 0}, "on_each_pair's_order": {"agree": 3, "disagree": 0, "too_close_to_tell": 3}, "mean_difference": 0.0, "mean_absolute_difference_as_percent_of_the_mean_size": 0.0, "mean_absolute_difference_in_changes_between_members_as_percent_of_their_mean_size": 0.0}, "LAK against r²SCAN": {"on_each_member's_sign": {"agree": 4, "disagree": 0}, "on_each_pair's_order": {"agree": 3, "disagree": 0, "too_close_to_tell": 3}, "mean_difference": 0.0, "mean_absolute_difference_as_percent_of_the_mean_size": 0.0, "mean_absolute_difference_in_changes_between_members_as_percent_of_their_mean_size": 0.0}, "HSE06 against r²SCAN": {"on_each_member's_sign": {"agree": 3, "disagree": 0}, "on_each_pair's_order": {"agree": 2, "disagree": 0, "too_close_to_tell": 1}, "mean_difference": 0.0, "mean_absolute_difference_as_percent_of_the_mean_size": 0.0, "mean_absolute_difference_in_changes_between_members_as_percent_of_their_mean_size": 0.0}}}, {"quantity": "the change in the gap between the host's band edges, at the undoped lattice, in eV", "methods_and_checks": ["Plane-wave PAW calculations in VASP 6.6.1 (our patched build) of ordered supercells with the undoped lattice, on r²SCAN's structures (with rVV10 in a layered host), with no spin–orbit coupling. Our own script unfolds their bands onto the host's. None of these functionals has the carriers' dynamical screening, which narrows a real doped crystal's gap, and only the hybrid has part of their exchange. The gap's narrowing by carriers missed our check: for Si in β-Ga₂O₃ and Zn in GaAs, HSE06 gave only about 12% of that inferred from measurements, and the meta-GGAs about 5%. For 11 isovalent dopants in tetrahedral hosts and In₂O₃, HSE06's change of gap, with the lattice free, always had the measured sign, and a median error of 0.02 eV, or 18% (15 to 34% in the meta-GGAs). It missed our check on the differences between one host's dopants. The array's shape matters. For 147 dopants in two shapes of cell, scaled to one concentration, r²SCAN's change of gap differed by a median of 0.012 eV (28% of it), and for one in ten by over 0.04 eV, or more than its own size. The edges are the host's own, at Γ and at Γ, and each is the mean of any states that the dopant splits, at one k-point of the cell. Its own states, a split-off one or another valley may lie further into the gap."], "members": [{"member": "Li", "HSE06": 0.048, "r²SCAN": 0.064, "TASK": 0.066, "LAK": 0.057}, {"member": "Na", "HSE06": 0.039, "r²SCAN": 0.052, "TASK": 0.056, "LAK": 0.045}, {"member": "Al", "HSE06": -0.061, "r²SCAN": -0.02, "TASK": -0.028, "LAK": -0.023}, {"member": "Cu", "note": "In r²SCAN, TASK and LAK it mixes so much with the band that its mass is rough.", "r²SCAN": -0.102, "TASK": -0.126, "LAK": -0.115}, {"member": "In", "note": "In r²SCAN, TASK and LAK it has a moment. In r²SCAN, TASK and LAK its carriers are neither clearly free nor clearly bound. In r²SCAN, TASK and LAK a band edge isn't well defined."}], "agreement": {"margin": 0.01, "all methods": {"on_each_member's_sign": {"agree": 4, "disagree": 0}, "on_each_pair's_order": {"agree": 5, "disagree": 0, "too_close_to_tell": 1}}, "TASK against r²SCAN": {"on_each_member's_sign": {"agree": 4, "disagree": 0}, "on_each_pair's_order": {"agree": 5, "disagree": 0, "too_close_to_tell": 1}, "mean_difference": -0.0065, "mean_absolute_difference_as_percent_of_the_mean_size": 16.0, "mean_absolute_difference_in_changes_between_members_as_percent_of_their_mean_size": 16.5}, "LAK against r²SCAN": {"on_each_member's_sign": {"agree": 4, "disagree": 0}, "on_each_pair's_order": {"agree": 6, "disagree": 0}, "mean_difference": -0.0075, "mean_absolute_difference_as_percent_of_the_mean_size": 12.6, "mean_absolute_difference_in_changes_between_members_as_percent_of_their_mean_size": 5.3}, "HSE06 against r²SCAN": {"on_each_member's_sign": {"agree": 3, "disagree": 0}, "on_each_pair's_order": {"agree": 2, "disagree": 0, "too_close_to_tell": 1}, "mean_difference": -0.0233, "mean_absolute_difference_as_percent_of_the_mean_size": 51.5, "mean_absolute_difference_in_changes_between_members_as_percent_of_their_mean_size": 33.3}}}, {"quantity": "the change in the gap once the lattice is free, in eV", "methods_and_checks": ["Plane-wave PAW calculations in VASP 6.6.1 (our patched build) of ordered supercells with the undoped lattice, on r²SCAN's structures (with rVV10 in a layered host), with no spin–orbit coupling. Our own script unfolds their bands onto the host's. None of these functionals has the carriers' dynamical screening, which narrows a real doped crystal's gap, and only the hybrid has part of their exchange. The gap's narrowing by carriers missed our check: for Si in β-Ga₂O₃ and Zn in GaAs, HSE06 gave only about 12% of that inferred from measurements, and the meta-GGAs about 5%. For 11 isovalent dopants in tetrahedral hosts and In₂O₃, HSE06's change of gap, with the lattice free, always had the measured sign, and a median error of 0.02 eV, or 18% (15 to 34% in the meta-GGAs). It missed our check on the differences between one host's dopants. The array's shape matters. For 147 dopants in two shapes of cell, scaled to one concentration, r²SCAN's change of gap differed by a median of 0.012 eV (28% of it), and for one in ten by over 0.04 eV, or more than its own size. The edges are the host's own, at Γ and at Γ, and each is the mean of any states that the dopant splits, at one k-point of the cell. Its own states, a split-off one or another valley may lie further into the gap. To that is added the undoped host's change of gap, in r²SCAN, under the strain that would free the doped cell."], "members": [{"member": "Li", "HSE06": 0.066, "r²SCAN": 0.082, "TASK": 0.084, "LAK": 0.075}, {"member": "Na", "HSE06": 0.03, "r²SCAN": 0.043, "TASK": 0.047, "LAK": 0.036}, {"member": "Al", "HSE06": -0.066, "r²SCAN": -0.025, "TASK": -0.033, "LAK": -0.028}, {"member": "Cu", "note": "In r²SCAN, TASK and LAK it mixes so much with the band that its mass is rough.", "r²SCAN": -0.066, "TASK": -0.09, "LAK": -0.079}, {"member": "In", "note": "In r²SCAN, TASK and LAK it has a moment. In r²SCAN, TASK and LAK its carriers are neither clearly free nor clearly bound. In r²SCAN, TASK and LAK a band edge isn't well defined."}], "agreement": {"margin": 0.01, "all methods": {"on_each_member's_sign": {"agree": 4, "disagree": 0}, "on_each_pair's_order": {"agree": 6, "disagree": 0}}, "TASK against r²SCAN": {"on_each_member's_sign": {"agree": 4, "disagree": 0}, "on_each_pair's_order": {"agree": 6, "disagree": 0}, "mean_difference": -0.0065, "mean_absolute_difference_as_percent_of_the_mean_size": 17.6, "mean_absolute_difference_in_changes_between_members_as_percent_of_their_mean_size": 18.4}, "LAK against r²SCAN": {"on_each_member's_sign": {"agree": 4, "disagree": 0}, "on_each_pair's_order": {"agree": 6, "disagree": 0}, "mean_difference": -0.0075, "mean_absolute_difference_as_percent_of_the_mean_size": 13.9, "mean_absolute_difference_in_changes_between_members_as_percent_of_their_mean_size": 5.9}, "HSE06 against r²SCAN": {"on_each_member's_sign": {"agree": 3, "disagree": 0}, "on_each_pair's_order": {"agree": 3, "disagree": 0}, "mean_difference": -0.0233, "mean_absolute_difference_as_percent_of_the_mean_size": 46.7, "mean_absolute_difference_in_changes_between_members_as_percent_of_their_mean_size": 26.2}}}, {"quantity": "the Fermi level's depth into the valence band, in eV", "methods_and_checks": ["Plane-wave PAW calculations in VASP 6.6.1 (our patched build) of ordered supercells with the undoped lattice, on r²SCAN's structures (with rVV10 in a layered host), with no spin–orbit coupling. Our own script unfolds their bands onto the host's. The rise of the absorption edge, or of the Fermi level over the valence edge, missed our check: for 10 donors in oxides and GaN, HSE06's was always above the measured one, by a median of 0.24 eV, or 82%, and the meta-GGAs' by 0.23 to 0.29 eV. It had the right order in 39 of the 41 pairs of one lab's samples that differ by over 0.05 eV. Between two shapes of cell, for 120 donors and acceptors in r²SCAN, the dopant's effect on the Fermi level differed by a median of 0.006 eV (2% of its depth), and for one in ten by over 0.04 eV (9%). Its effect on the mass differed by under 4% of the mass for nine in ten."], "members": [{"member": "Li", "HSE06": 0.129, "r²SCAN": 0.121, "TASK": 0.122, "LAK": 0.121}, {"member": "Na", "HSE06": 0.125, "r²SCAN": 0.117, "TASK": 0.117, "LAK": 0.117}, {"member": "Cu", "note": "In r²SCAN, TASK and LAK it mixes so much with the band that its mass is rough.", "r²SCAN": 0.099, "TASK": 0.087, "LAK": 0.096}], "agreement": {"margin": 0.03, "all methods": {"on_each_member's_sign": {"agree": 3, "disagree": 0}, "on_each_pair's_order": {"agree": 0, "disagree": 0, "too_close_to_tell": 3}}, "TASK against r²SCAN": {"on_each_member's_sign": {"agree": 3, "disagree": 0}, "on_each_pair's_order": {"agree": 0, "disagree": 0, "too_close_to_tell": 3}, "mean_difference": -0.00367, "mean_absolute_difference_as_percent_of_the_mean_size": 3.9, "mean_absolute_difference_in_changes_between_members_as_percent_of_their_mean_size": null}, "LAK against r²SCAN": {"on_each_member's_sign": {"agree": 3, "disagree": 0}, "on_each_pair's_order": {"agree": 0, "disagree": 0, "too_close_to_tell": 3}, "mean_difference": -0.001, "mean_absolute_difference_as_percent_of_the_mean_size": 0.9, "mean_absolute_difference_in_changes_between_members_as_percent_of_their_mean_size": null}, "HSE06 against r²SCAN": {"on_each_member's_sign": {"agree": 2, "disagree": 0}, "on_each_pair's_order": {"agree": 0, "disagree": 0, "too_close_to_tell": 1}, "mean_difference": 0.008, "mean_absolute_difference_as_percent_of_the_mean_size": 6.7, "mean_absolute_difference_in_changes_between_members_as_percent_of_their_mean_size": null}}}, {"quantity": "the holes' optical mass, in free electron masses", "methods_and_checks": ["Plane-wave PAW calculations in VASP 6.6.1 (our patched build) of ordered supercells with the undoped lattice, on r²SCAN's structures (with rVV10 in a layered host), with no spin–orbit coupling. Our own script unfolds their bands onto the host's. The masses missed our check against measured plasma energies: for 10 pairs of host and dopant, HSE06's median error was 32%, and the meta-GGAs' 19 to 34%. In HSE06, Mo in In₂O₃ got no mass, and counts as a miss. P in Ge was within 1%, Sn in In₂O₃ about 10% too light, C in GaAs 45% too heavy, and Nb in SrTiO₃ 65% too light. Two labs' masses for Al in ZnO themselves differ by a factor of 1.8. Between two shapes of cell, for 120 donors and acceptors in r²SCAN, the dopant's effect on the Fermi level differed by a median of 0.006 eV (2% of its depth), and for one in ten by over 0.04 eV (9%). Its effect on the mass differed by under 4% of the mass for nine in ten."], "members": [{"member": "Li", "HSE06": 0.597, "r²SCAN": 0.624, "TASK": 0.632, "LAK": 0.629}, {"member": "Na", "HSE06": 0.611, "r²SCAN": 0.641, "TASK": 0.652, "LAK": 0.644}, {"member": "Cu", "note": "In r²SCAN, TASK and LAK it mixes so much with the band that its mass is rough.", "r²SCAN": 0.667, "TASK": 0.716, "LAK": 0.681}], "agreement": {"margin": 0.05, "all methods": {"on_each_member's_sign": {"agree": 3, "disagree": 0}, "on_each_pair's_order": {"agree": 0, "disagree": 0, "too_close_to_tell": 3}}, "TASK against r²SCAN": {"on_each_member's_sign": {"agree": 3, "disagree": 0}, "on_each_pair's_order": {"agree": 0, "disagree": 0, "too_close_to_tell": 3}, "mean_difference": 0.0227, "mean_absolute_difference_as_percent_of_the_mean_size": 3.5, "mean_absolute_difference_in_changes_between_members_as_percent_of_their_mean_size": null}, "LAK against r²SCAN": {"on_each_member's_sign": {"agree": 3, "disagree": 0}, "on_each_pair's_order": {"agree": 0, "disagree": 0, "too_close_to_tell": 3}, "mean_difference": 0.00733, "mean_absolute_difference_as_percent_of_the_mean_size": 1.1, "mean_absolute_difference_in_changes_between_members_as_percent_of_their_mean_size": null}, "HSE06 against r²SCAN": {"on_each_member's_sign": {"agree": 2, "disagree": 0}, "on_each_pair's_order": {"agree": 0, "disagree": 0, "too_close_to_tell": 1}, "mean_difference": -0.0285, "mean_absolute_difference_as_percent_of_the_mean_size": 4.5, "mean_absolute_difference_in_changes_between_members_as_percent_of_their_mean_size": null}}}, {"quantity": "the holes' optical mass over that of the undoped host's rigid bands with as many, less one, in %", "methods_and_checks": ["Plane-wave PAW calculations in VASP 6.6.1 (our patched build) of ordered supercells with the undoped lattice, on r²SCAN's structures (with rVV10 in a layered host), with no spin–orbit coupling. Our own script unfolds their bands onto the host's. Between two shapes of cell, for 120 donors and acceptors in r²SCAN, the dopant's effect on the Fermi level differed by a median of 0.006 eV (2% of its depth), and for one in ten by over 0.04 eV (9%). Its effect on the mass differed by under 4% of the mass for nine in ten."], "members": [{"member": "Li", "HSE06": 2.0, "r²SCAN": 3.0, "TASK": 4.0, "LAK": 3.0}, {"member": "Na", "HSE06": 5.0, "r²SCAN": 6.0, "TASK": 7.0, "LAK": 6.0}, {"member": "Cu", "note": "In r²SCAN, TASK and LAK it mixes so much with the band that its mass is rough.", "r²SCAN": 10.0, "TASK": 17.0, "LAK": 12.0}], "agreement": {"margin": 8.0, "all methods": {"on_each_member's_sign": {"agree": 1, "disagree": 0, "too_close_to_tell": 2}, "on_each_pair's_order": {"agree": 0, "disagree": 0, "too_close_to_tell": 3}}, "TASK against r²SCAN": {"on_each_member's_sign": {"agree": 1, "disagree": 0, "too_close_to_tell": 2}, "on_each_pair's_order": {"agree": 0, "disagree": 0, "too_close_to_tell": 3}, "mean_difference": 3.0, "mean_absolute_difference_as_percent_of_the_mean_size": null, "mean_absolute_difference_in_changes_between_members_as_percent_of_their_mean_size": null}, "LAK against r²SCAN": {"on_each_member's_sign": {"agree": 1, "disagree": 0, "too_close_to_tell": 2}, "on_each_pair's_order": {"agree": 0, "disagree": 0, "too_close_to_tell": 3}, "mean_difference": 0.667, "mean_absolute_difference_as_percent_of_the_mean_size": null, "mean_absolute_difference_in_changes_between_members_as_percent_of_their_mean_size": null}, "HSE06 against r²SCAN": {"on_each_member's_sign": {"agree": 0, "disagree": 0, "too_close_to_tell": 2}, "on_each_pair's_order": {"agree": 0, "disagree": 0, "too_close_to_tell": 1}, "mean_difference": -1.0, "mean_absolute_difference_as_percent_of_the_mean_size": null, "mean_absolute_difference_in_changes_between_members_as_percent_of_their_mean_size": null}}}, {"quantity": "the rise of the vertical absorption edge with holes, at the undoped lattice, in eV", "methods_and_checks": ["Plane-wave PAW calculations in VASP 6.6.1 (our patched build) of ordered supercells with the undoped lattice, on r²SCAN's structures (with rVV10 in a layered host), with no spin–orbit coupling. Our own script unfolds their bands onto the host's. None of these functionals has the carriers' dynamical screening, which narrows a real doped crystal's gap, and only the hybrid has part of their exchange. The rise of the absorption edge, or of the Fermi level over the valence edge, missed our check: for 10 donors in oxides and GaN, HSE06's was always above the measured one, by a median of 0.24 eV, or 82%, and the meta-GGAs' by 0.23 to 0.29 eV. It had the right order in 39 of the 41 pairs of one lab's samples that differ by over 0.05 eV."], "members": [{"member": "Li", "HSE06": 0.286, "r²SCAN": 0.293, "TASK": 0.287, "LAK": 0.283}, {"member": "Na", "HSE06": 0.273, "r²SCAN": 0.276, "TASK": 0.272, "LAK": 0.268}, {"member": "Cu", "note": "In r²SCAN, TASK and LAK it mixes so much with the band that its mass is rough.", "r²SCAN": 0.104, "TASK": 0.017, "LAK": 0.077}], "agreement": {"margin": 0.03, "all methods": {"on_each_member's_sign": {"agree": 2, "disagree": 0, "too_close_to_tell": 1}, "on_each_pair's_order": {"agree": 2, "disagree": 0, "too_close_to_tell": 1}}, "TASK against r²SCAN": {"on_each_member's_sign": {"agree": 2, "disagree": 0, "too_close_to_tell": 1}, "on_each_pair's_order": {"agree": 2, "disagree": 0, "too_close_to_tell": 1}, "mean_difference": -0.0323, "mean_absolute_difference_as_percent_of_the_mean_size": 14.4, "mean_absolute_difference_in_changes_between_members_as_percent_of_their_mean_size": 43.9}, "LAK against r²SCAN": {"on_each_member's_sign": {"agree": 3, "disagree": 0}, "on_each_pair's_order": {"agree": 2, "disagree": 0, "too_close_to_tell": 1}, "mean_difference": -0.015, "mean_absolute_difference_as_percent_of_the_mean_size": 6.7, "mean_absolute_difference_in_changes_between_members_as_percent_of_their_mean_size": 10.1}, "HSE06 against r²SCAN": {"on_each_member's_sign": {"agree": 2, "disagree": 0}, "on_each_pair's_order": {"agree": 0, "disagree": 0, "too_close_to_tell": 1}, "mean_difference": -0.005, "mean_absolute_difference_as_percent_of_the_mean_size": 1.8, "mean_absolute_difference_in_changes_between_members_as_percent_of_their_mean_size": null}}}, {"quantity": "the lattice's mean linear strain over the dopants' density, in Å³", "methods_and_checks": [{"for": ["Li", "Na", "Cu", "In"], "about": "r²SCAN in VASP 6.6.1 (our patched build): the stress of an ordered supercell, relaxed at the undoped lattice, over the host's stiffness. Against measured lattices, for 17 dopants in Si, Ge, diamond, GaAs, GaSb and two oxides, the median error in the strain over the dopants' density was 0.25 Å³, or 9%, with every sign right, which passed our check. In those oxides, Nb's in SrTiO₃ was 1% too large, and Sn's in In₂O₃ 37% too small. It has no layered host."}, {"for": ["Al"], "about": "r²SCAN in VASP 6.6.1 (our patched build): the stress of an ordered supercell, relaxed at the undoped lattice, over the host's stiffness. Against measured lattices, for 17 dopants in Si, Ge, diamond, GaAs, GaSb and two oxides, the median error in the strain over the dopants' density was 0.25 Å³, or 9%, with every sign right, which passed our check. In those oxides, Nb's in SrTiO₃ was 1% too large, and Sn's in In₂O₃ 37% too small. It has no layered host. "}], "members": [{"member": "Li", "r²SCAN": -4.13}, {"member": "Na", "r²SCAN": 1.97}, {"member": "Al", "r²SCAN": 1.15}, {"member": "Cu", "note": "In r²SCAN, TASK and LAK it mixes so much with the band that its mass is rough.", "r²SCAN": -8.07}, {"member": "In", "note": "In r²SCAN, TASK and LAK it has a moment. In r²SCAN, TASK and LAK its carriers are neither clearly free nor clearly bound. In r²SCAN, TASK and LAK a band edge isn't well defined.", "r²SCAN": 4.72}]}, {"quantity": "the scattering potential for holes, in eV Å³", "methods_and_checks": ["Plane-wave PAW calculations in VASP 6.6.1 (our patched build) of ordered supercells with the undoped lattice, on r²SCAN's structures (with rVV10 in a layered host), with no spin–orbit coupling. Our own script unfolds their bands onto the host's. The array folds host states near the valence edge onto each other, and the dopant's self-consistent potential mixes them. The scattering potential is the root-mean-square matrix element between those that first become nearly level, about 0.18 eV from the edge and 0.48 Å⁻¹ apart, times the cell's volume. Where a second band is nearly level at the same wavevector, the mean includes the element with it too, which may be zero by symmetry. In the Born approximation the rate of scattering between them goes as its square. It isn't a mobility, and says nothing of scattering between other states. It's left out where the dopant mixes them strongly with further levels. It hasn't been checked against measurements."], "members": [{"member": "Li", "HSE06": 19.0, "r²SCAN": 20.0, "TASK": 20.0, "LAK": 18.0}, {"member": "Na", "HSE06": 42.0, "r²SCAN": 43.0, "TASK": 42.0, "LAK": 39.0}, {"member": "Cu", "note": "In r²SCAN, TASK and LAK it mixes so much with the band that its mass is rough.", "r²SCAN": 120.0, "LAK": 130.0}], "agreement": {"margin": 10.0, "all methods": {"on_each_member's_sign": {"agree": 3, "disagree": 0}, "on_each_pair's_order": {"agree": 3, "disagree": 0}}, "LAK against r²SCAN": {"on_each_member's_sign": {"agree": 3, "disagree": 0}, "on_each_pair's_order": {"agree": 3, "disagree": 0}, "mean_difference": 1.33, "mean_absolute_difference_as_percent_of_the_mean_size": 8.7, "mean_absolute_difference_in_changes_between_members_as_percent_of_their_mean_size": 14.0}, "HSE06 against r²SCAN": {"on_each_member's_sign": {"agree": 2, "disagree": 0}, "on_each_pair's_order": {"agree": 1, "disagree": 0}, "mean_difference": -1.0, "mean_absolute_difference_as_percent_of_the_mean_size": 3.2, "mean_absolute_difference_in_changes_between_members_as_percent_of_their_mean_size": 0.0}, "TASK against r²SCAN": {"on_each_member's_sign": {"agree": 2, "disagree": 0}, "on_each_pair's_order": {"agree": 1, "disagree": 0}, "mean_difference": -0.5, "mean_absolute_difference_as_percent_of_the_mean_size": 1.6, "mean_absolute_difference_in_changes_between_members_as_percent_of_their_mean_size": 4.3}}}]}